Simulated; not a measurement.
{"reaction": "Ba(NEtMe)2 → Ba(NEtMe) + NEtMe", "what": "Loss of NEtMe from bis(ethylmethylamido)barium as a radical, in the gas", "ligands": {"NEtMe": "ethylmethylamido"}, "about": "Each species is calculated as one uncharged molecule in vacuum, in its lowest form found, whatever its form in a real solid, liquid or vapour. Molecules are chosen to fill series, and some have never been made.", "series": ["Loss of NEtMe from M(NEtMe)2 as a radical, in the gas", "Loss of X from BaX2 as a radical, in the gas"], "method": {"program": "The DFT code, in Gaussian basis sets, with all electrons and scalar relativity (X2C).", "structures": "Shapes, conformers and spins were searched with the learned potential OrbMol-v2. The lowest few of each spin were then relaxed in PBE0-D3(BJ), which also gave the harmonic vibrations. That used x2c-TZVPPall on C and H, and the energies' basis on other atoms.", "energies": "Single points on those structures, each with a search for lower electronic states, in x2c-TZVPPall (quadruple zeta from K on) with added diffuse functions, and with no counterpoise correction. Open shells are unrestricted, and so is a singlet where that lowers it. Each species has the spin that is lowest in ωB97M-V, which is the main method. ωB97M(2) is a double hybrid.", "CCSD(T)": "On restricted Hartree–Fock orbitals, in x2c-TZVPPall, plus MP2's change on going to x2c-QZVPPall with added diffuse functions. Hf to Hg instead have cc-pwCVTZ-PP and cc-pwCVQZ-PP, with core potentials. The valence is correlated, with any shells just under it, and the rest is frozen. It isn't extrapolated to a complete basis.", "thermal_terms": "An ideal gas at 1 bar, of rigid rotors with PBE0-D3(BJ)'s unscaled harmonic vibrations. The entropy of modes under about 100 cm⁻¹ is damped by Grimme's formula. Only one conformer counts, so entropies and free energies of floppy molecules are rough. All the methods share these terms, and the spin–orbit shift.", "charges_and_bond_orders": "Intrinsic charges and spin populations come from the DFT code's own form of intrinsic atomic orbitals, and bond orders are Wiberg–Mayer indices in similar orbitals.", "spin_orbit_coupling": "Its shift is that of self-consistent two-component PBE0, in a triple-zeta basis with spin–orbit core potentials on heavy atoms. A light degenerate radical has its first-order lowering instead, and a free F, Cl or Br atom has its hydride's shift plus that lowering (an atom's from the DFT code's built-in PBE atom)."}, "check_against_measurements": "This reaction counts as unchecked, as the check had too few cases like it. On 36 measured main-group bond enthalpies (nearly all to H, halogens or alkyls, and none of them to Ga or In), ωB97M-V is off by a mean of 10 kJ/mol (3.1%), and passes the marks that were set beforehand.", "check_of_the_search": "Of 139 random reactions that were searched again, with 2.5 times the effort and other random starts, 0 of 263 species and 2 of 32 saddles came out over 4 kJ/mol lower. The largest fall in a barrier was 41 kJ/mol (13%). The reaction enthalpies moved by a mean of 0.1 kJ/mol (0.04%). That leaves out 1 whose repeat hadn't ended.", "products_less_reactants": {"enthalpy_at_298_K_kJ_per_mol": {"ωB97M-V": 267.9, "PBE0-D3(BJ)": 250.1, "r²SCAN-D4": 245.5, "ωB97M(2)": 256.5, "CCSD(T)": 259.8}, "agreement": "The 5 values agree on its sign. They span 22 kJ/mol, or 8% of ωB97M-V's.", "its_parts_kJ_per_mol": {"ωB97M-V electronic energy": 272.7, "spin–orbit shift": 0.3, "PBE0-D3(BJ) zero-point energy": -4.6, "heating to 298 K": -0.5}, "PBE0-D3(BJ)_entropy_at_298_K_J_per_mol_K": 182, "ωB97M-V_Gibbs_energy_at_1_bar_kJ_per_mol": {"298 K": 214, "500 K": 174, "700 K": 136}, "D3(BJ)_dispersion's_part_of_PBE0's_value_kJ_per_mol": 12.3}, "the_broken_bond_in_PBE0-D3(BJ)": {"ligand": "NEtMe", "distances_Å": {"Ba–N": 2.411}, "bond_order": 0.36, "relaxed_force_constant_N_per_m": 130, "ligand's_intrinsic_charge_e": -0.95, "ligand's_Bader_charge_e": -0.75, "electronic_energy_to_part_the_unrelaxed_fragments_kJ_per_mol": 260, "their_relaxation_afterwards_kJ_per_mol": {"the rest": -4, "the ligand": -3}}, "ceilings_on_the_rate": {"method": "A rough ceiling, as no path was searched: the equilibrium constant, times the rate at which the two products would rejoin if every collision of hard spheres 5 Å across did so, and at most kT/h. A barrier to rejoining, a change of spin or the need to line up makes the real rate lower, perhaps by powers of ten. It's the forward rate alone, in the high-pressure limit, so a small molecule at a reactor's pressure can be far slower, and a surface far faster. The rates aren't checked against measurements, and an error of 10 kJ/mol changes one 8-fold at 300 °C. The methods share their entropies, whose error can be tenfold too, and isn't in the spread.", "200 °C": {"log10_of_the_rate_per_s": {"ωB97M-V": -10.1, "PBE0-D3(BJ)": -8.1, "r²SCAN-D4": -7.6, "ωB97M(2)": -8.8, "CCSD(T)": -9.2}, "spread_across_methods_in_powers_of_ten": 2.5, "in_ωB97M-V": {"set_by": "the products' parting", "ΔH_kJ_per_mol": 266, "log10_of_the_prefactor_of_exp(−ΔH/RT)_per_s": 19.3}}, "300 °C": {"log10_of_the_rate_per_s": {"ωB97M-V": -4.9, "PBE0-D3(BJ)": -3.3, "r²SCAN-D4": -2.9, "ωB97M(2)": -3.9, "CCSD(T)": -4.2}, "spread_across_methods_in_powers_of_ten": 2.0, "in_ωB97M-V": {"set_by": "the products' parting", "ΔH_kJ_per_mol": 264, "log10_of_the_prefactor_of_exp(−ΔH/RT)_per_s": 19.2}}, "400 °C": {"log10_of_the_rate_per_s": {"ωB97M-V": -1.3, "PBE0-D3(BJ)": 0.1, "r²SCAN-D4": 0.5, "ωB97M(2)": -0.4, "CCSD(T)": -0.6}, "spread_across_methods_in_powers_of_ten": 1.7, "in_ωB97M-V": {"set_by": "the products' parting", "ΔH_kJ_per_mol": 263, "log10_of_the_prefactor_of_exp(−ΔH/RT)_per_s": 19.1}}}, "species": [{"species": "Ba(NEtMe)2", "name": "bis(ethylmethylamido)barium", "formula": "C6H16BaN2", "spin": "singlet", "starts_relaxed": {"by the learned potential": 32, "by DFT, until clearly higher": 3}, "in_PBE0-D3(BJ)": {"bonds_to_the_centre": [{"ligand": "NEtMe", "count": 2, "distances_Å": {"Ba–N": 2.411}, "bond_order": 0.36, "relaxed_force_constant_N_per_m": 130, "ligand's_intrinsic_charge_e": -0.95}], "angles_degrees": {"N–Ba–N": [115]}, "centre's_charge_e": {"intrinsic": 1.91, "Bader": 1.5}, "dipole_moment_D": 5.49, "highest_filled_level_eV": -4.54, "orbital_gap_eV": 3.41, "zero_point_energy_kJ_per_mol": 565.1, "entropy_at_298_K_J_per_mol_K": 501, "strongest_harmonic_infrared_bands_[cm⁻¹,km/mol]": [[1046, 124], [1240, 215], [2880, 565], [2905, 535], [2920, 137]], "atoms_Å": "Ba 0.000 0.000 0.000; C 1.481 2.168 2.294; C 0.673 1.224 3.168; N -0.025 0.241 2.398; C -0.774 -0.633 3.255; H 0.835 2.712 1.595; H 2.240 1.623 1.719; H 2.009 2.915 2.889; H -0.020 1.832 3.783; H 1.362 0.758 3.901; H -0.141 -1.190 3.970; H -1.525 -0.099 3.866; H -1.324 -1.383 2.673; C -0.992 -1.235 -3.111; C -1.242 -2.400 -2.168; N -0.884 -2.088 -0.818; C -1.135 -3.209 0.041; H 0.068 -0.954 -3.122; H -1.267 -1.482 -4.138; H -1.585 -0.358 -2.823; H -2.308 -2.690 -2.254; H -0.681 -3.276 -2.549; H -0.851 -2.985 1.077; H -2.199 -3.512 0.063; H -0.568 -4.112 -0.251"}}, {"species": "Ba(NEtMe)", "name": "(ethylmethylamido)barium", "formula": "C3H8BaN", "spin": "doublet", "⟨S²⟩_in_ωB97M-V": 0.75, "starts_relaxed": {"by the learned potential": 24, "by DFT, until clearly higher": 3}, "in_PBE0-D3(BJ)": {"bonds_to_the_centre": [{"ligand": "NEtMe", "count": 1, "distances_Å": {"Ba–N": 2.334}, "bond_order": 0.4, "relaxed_force_constant_N_per_m": 166, "ligand's_intrinsic_charge_e": -0.99}], "centre's_charge_e": {"intrinsic": 0.99, "Bader": 0.75}, "centre's_intrinsic_spin_population": 0.97, "dipole_moment_D": 1.05, "highest_filled_level_eV": -3.16, "orbital_gap_eV": 1.72, "zero_point_energy_kJ_per_mol": 282.9, "entropy_at_298_K_J_per_mol_K": 369, "strongest_harmonic_infrared_bands_[cm⁻¹,km/mol]": [[1251, 96], [1486, 60], [2918, 224], [2955, 246], [3118, 71]], "atoms_Å": "Ba 0.000 0.000 0.000; C -2.794 -1.691 1.783; C -3.267 -0.340 1.284; N -2.231 0.361 0.584; C -2.678 1.638 0.108; H -1.951 -1.581 2.473; H -3.586 -2.221 2.315; H -2.474 -2.327 0.951; H -3.634 0.248 2.145; H -4.153 -0.490 0.640; H -2.999 2.318 0.915; H -1.870 2.170 -0.429; H -3.517 1.571 -0.605"}}, {"species": "NEtMe", "name": "ethylmethylaminyl radical", "formula": "C3H8N", "smiles": "CC[N]C", "spin": "doublet", "⟨S²⟩_in_ωB97M-V": 0.754}], "run_times": ["search over shapes, conformers and spins, with the learned potential OrbMol-v2, 3 runs (12 to 25 atoms): 22 to 164 s each on 4 vCPUs (AMD EPYC, Intel Xeon).", "PBE0-D3(BJ) relaxations and vibrations, in the DFT code (25 atoms): 494 s on 16 vCPUs (AMD EPYC).", "single points in four functionals, with PBE0's charges and bond orders, in the DFT code (25 atoms): 135 s on 16 vCPUs (AMD EPYC).", "PBE0-D3(BJ) relaxations and vibrations, in the DFT code (13 atoms): 381 s on 8 vCPUs (AMD EPYC).", "single points in four functionals, with PBE0's charges and bond orders, in the DFT code (13 atoms): 224 s on 8 vCPUs (AMD EPYC).", "PBE0-D3(BJ) relaxations and vibrations, in the DFT code (12 atoms): 32 s on 4 vCPUs (AMD EPYC).", "single points in four functionals, with PBE0's charges and bond orders, in the DFT code (12 atoms): 47 s on 4 vCPUs (AMD EPYC).", "PBE0 single points without and with spin–orbit coupling, in the DFT code (25 atoms): 21 s on 8 vCPUs (AMD EPYC).", "CCSD(T) in a triple-zeta basis, and MP2 in a quadruple-zeta one, in the DFT code (25 atoms): 32 s on one H200.", "PBE0 single points without and with spin–orbit coupling, in the DFT code, 2 runs (12 to 13 atoms): 33 to 79 s each on 4 vCPUs (AMD EPYC).", "CCSD(T) in a triple-zeta basis, and MP2 in a quadruple-zeta one, in the DFT code (13 atoms): 747 s on 16 vCPUs (AMD EPYC).", "CCSD(T) in a triple-zeta basis, and MP2 in a quadruple-zeta one, in the DFT code (12 atoms): 94 s on 8 vCPUs (AMD EPYC).", "PBE0-D3(BJ) single points of the two unrelaxed fragments, in the DFT code (13 atoms): 20 s on 8 vCPUs (AMD EPYC)."]}